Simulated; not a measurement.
{"formula": "AgSbSe2", "space_group": "C2/c", "property": "orbital make-up of the electronic states", "method": {"name": "r²SCAN+rVV10, with Löwdin's projections of the states", "program": "our DFT code", "known_error": "In our tests on 61 crystals, our DFT code and VASP agreed within 0.05 eV on a centre and 1 point on a share nine times in ten, but another choice of orbitals often changes a share by 10 to 60% of itself, and typically moves a centre by 0.1 eV, or by 0.3 for an early metal's d and 0.7 for a metal's p."}, "notes": ["Our DFT code projects the states on free atoms' orbitals, made orthogonal by Löwdin's method, and our own script averages over energy, so counts and shares are approximate.", "A shell's centre is the mean energy of the middle 80% of its filled states, over all its element's atoms, and its marks are the means around their 10% and 90% points. Its count includes its share of the bonds, so a formally empty shell has one too.", "Energies are from the valence-band top, and states are counted down to −12 eV, or −17 for Sb 5s, Sb 5p and Se 4p. A shell may have gaps between its marks, so its centre is a mean and needn't be a level. Weight in a distant band can pull a mark far out, and the centre too.", "The shares of the highest filled and the lowest empty state are means over any states that are degenerate with them. Those within 0.3 eV can differ, since a flatter band nearby can outweigh that state.", "The rest of the states lies in shells that aren't named, such as most elements' outer s, or in no orbital, as between the atoms. Most metals' empty p shells aren't projected on, so their neighbours' counts and shares take in part of that weight.", "These states are calculated without spin–orbit coupling, which would split Sb 5p and Se 4p.", "The remaining notes are on the crystal's structure and ground state.", "r²SCAN+rVV10 puts Cu's and Ag's filled d levels too high, so such a compound's gap is typically 0.6 to 1.1 eV too narrow, and can close."], "values": {"filled_shells": {"Ag 4d": {"electrons_per_atom": 9.8, "centre_eV": -3.63, "lower_mark_eV": -4.7, "upper_mark_eV": -2.2}, "Sb 5s": {"electrons_per_atom": 1.9, "centre_eV": -8.67, "lower_mark_eV": -13.0, "upper_mark_eV": -2.1}, "Sb 5p": {"electrons_per_atom": 2.5, "centre_eV": null, "lower_mark_eV": null, "upper_mark_eV": -1.4}, "Se 4p": {"electrons_per_atom": 4.6, "centre_eV": -3.04, "lower_mark_eV": -5.9, "upper_mark_eV": -0.8}}, "shares_within_0.3_eV_of_the_valence_band_top_percent": {"Se 4p": 65, "Ag 4d": 14, "Sb 5p": 8, "Sb 5s": 7, "the rest": 6}, "shares_within_0.3_eV_of_the_conduction_band_bottom_percent": {"Sb 5p": 49, "Se 4p": 25, "Ag 4d": 2, "Sb 5s": 2, "the rest": 22}, "shares_of_the_highest_filled_state_percent": {"Se 4p": 73, "Ag 4d": 14, "Sb 5s": 6, "Sb 5p": 3, "the rest": 4}, "shares_of_the_lowest_empty_state_percent": {"Sb 5p": 47, "Se 4p": 26, "Ag 4d": 6, "Sb 5s": 1, "the rest": 20}}, "structure": {"cell": {"a": 13.331, "b": 4.441, "c": 13.804, "beta": 97.76}, "sites": [["Ag", "4a", 0, 0, 0], ["Ag", "4e", 0, 0.5066, 0.25], ["Sb", "8f", 0.2424, 0, 0.3728], ["Se", "8f", 0.1061, 0.38, 0.9231], ["Se", "8f", 0.1373, 0.0937, 0.1948]], "relaxed_in": "r²SCAN+rVV10", "starting_structure": "a calculated one from the Open Quantum Materials Database"}, "ground_state": {"method": "r²SCAN+rVV10", "program": "our DFT code", "energy_above_hull_meV_per_atom": 0, "magnetic_order": "none"}, "notes_on_the_results": {"notes": ["Part of Sb 5p lies far down, among the s bands, which pull its lower mark down to −10.7 eV, and can pull its centre too, which comes out at −4.03 eV, so neither is given as a value."]}, "run_times": {"this_property": ["Our DFT code, r²SCAN+rVV10 single point with density of states (16 atoms, 108 k-points, 676-point k-mesh for the density of states): 79 s on 16 vCPUs (AMD EPYC)."]}}